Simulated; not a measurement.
{"property": "core-level binding energies and their shifts (XPS)", "surface": "bare Al(111)", "species": "ClF3 (chlorine trifluoride), after a reaction on the surface. It is split into Cl (bonded to the surface's Al) and 3 × F (bonded to the surface's Al). Within the adsorbate 3 Cl–F bonds opened. Within the slab 6 Al–Al bonds opened.", "structure_from": "r²SCAN+rVV10 in our DFT code relaxed it, after a search with a learned potential. That search was for the whole adsorbate and met this product on the way, so other products may lie lower, and the barrier to it wasn't calculated. In that functional it lies at -12.90 eV from the clean slab and the free adsorbate.", "series": ["Core levels of the products of the adsorption of fluorinating gases on bare Al(111), changing the gas", "Core levels of the products of the adsorption of the compounds MF3 on bare Al(111), changing the central atom M", "Core levels of the products of the adsorption of ClF3 on the close-packed faces of bare metals, changing the metal"], "slab": "The slab was cut from the bulk crystal, with 4 atomic layers. The lowest 2 are held at the bulk's places. Here its cell has 64 Al, Cl and 3 F in all, on 1.10 nm², which makes 0.91 of the added species per nm².", "definition": "A binding energy is the energy that takes one electron out of that atom's core shell, with the other electrons relaxed and the nuclei held, as in the main line of an X-ray photoelectron spectrum (XPS). It counts from the Fermi level. For a shift from a gas, the clean face's work function is added. A shift is this line less the other, so that a positive one is a higher binding energy. Its initial-state part is the change in the depth of the shell's Kohn–Sham level without a hole, and its final-state part is the rest, which is negative where the hole is better screened. Satellites, multiplets and vibrations are left out.", "method": "Plane-wave PAW DFT in VASP 6.6.1, in r²SCAN, RPBE and PBEsol, all on that one structure, with a cutoff of 450 eV, real-space projectors, Gaussian smearing of 0.15 eV, a Γ-centred 3×3 mesh, and the Coulomb kernel cut off across the vacuum. The PAW files are Al_GW, Cl_GW and F. Each energy is the difference of two self-consistent total energies, with and without the hole (ΔSCF). The hole is spherical and has no spin, and the rest of the core is frozen. The runs have no spin. The electron goes to the Fermi level. Our own classical correction, for a charge and its mirror image with the calculated dipole, takes out the repulsion of the hole's periodic images. Charges are Bader's, from critic2, and count the hole's own. They're only a rough guide to a shift, since a hole makes its atom's basin swell, and the border between two atoms of one element moves easily. So a species' gain of Bader electrons overstates what the hole draws from the slab, most of all where its atom is bonded to the surface. A bond here is a distance within about 0.4 Å of the sum of two covalent radii.", "scale": "The calculation gives only differences, so each functional is made to match one measured line of each element, which no shift depends on: Cl 2p3/2 at 207.39 eV in HCl gas (as given by Beach, 1985); F 1s at 694.31 eV in HF gas (as given by Beach, 1985); Al 2p3/2 at 72.7 eV from the Fermi level in aluminium (as given by Preobrajenski et al., 2021).", "known_errors": "Our lab check was on faces of metals, clean and with atoms or small molecules. r²SCAN missed 19 measured shifts of the substrate's own top atoms by 0.07 eV on average, or 20% of their mean size (RPBE by 0.06 eV and PBEsol by 0.06 eV), and by 0.1 at most, and had the right sign in 15 of the 15 of 0.2 eV or more. It missed 34 binding energies by 0.20 eV on average, or 0.05% (RPBE by 0.26 eV and PBEsol by 0.27 eV), and by 0.7 at most. In a change of those from one species or surface to another it missed by 0.29 eV, or 23% of the changes' mean size. That met our own marks. It had no case like this one, with such a species on this sort of substrate, so these values' errors may be larger. On the molecules by which we chose the PAW files, r²SCAN's shifts differed on average from those of all-electron PySCF, whose whole core relaxes, by 0.09 eV for Cl (3%; 7 molecules; 0.03 eV in the final-state part alone), 0.03 eV for F (3%; 8 molecules; 0.01 eV in the final-state part alone) and 0.15 eV for Al (6%; 6 molecules; 0.09 eV in the final-state part alone). In tests on Al, Cu or Ru, a line moved by 0.02 eV on average and 0.07 at most with the holes twice as far apart, at the same coverage (6 holes, in PBEsol); by 0.01 eV on average and 0.02 at most with a finer k-mesh (6 holes, in PBEsol); by 0.04 eV on average and 0.14 at most with a cutoff of 600 eV and exact projectors (6 holes, in r²SCAN). At the top of a tall species the holes' distance moved one by 0.11 eV. No thicker slab of a metal was tested. No shift of a surface species from a free molecule was checked against measurements, and such a one also has the error of the face's vacuum level. The lines are for this coverage, and include the field of the species in the other cells. In three PBEsol tests outside metals, a quarter of the coverage moved a line by 0.14 to 0.37 eV, or 14 to 27% of the species' change to the vacuum level. A line also depends on its structure: bonds 0.02 Å shorter moved one molecule's Hf 4f by 0.22 eV.", "substrate": {"about": "Its own lines are of a hole in a supercell of 64 atoms of the bulk crystal, at the slab's calculated lattice. The scales' crystals have lattices of their own, so even a pure metal's line can differ a little from the one that sets its scale.", "binding_energy_eV": {"Al 2p3/2": {"r²SCAN": 72.65, "RPBE": 72.64, "PBEsol": 72.64}}, "clean_face's_work_function_eV": {"r²SCAN": 4.07, "RPBE": 3.97, "PBEsol": 4.1}, "work_function_with_the_species_in_r²SCAN_eV": 4.85}, "lines": [{"line": "Cl 2p3/2", "atom": "Cl1", "which_is": "Cl, bonded to 2 Al of the surface", "atoms_like_it_with_itself": 1, "bond_lengths_ang": {"surface Al": [2.34, 2.42]}, "height_over_the_clean_face's_outermost_heavy_atom_ang": 2.3, "binding_energy_eV": {"r²SCAN": 199.31, "RPBE": 199.26, "PBEsol": 199.31}, "shifts": [{"from": "free ClF3's Cl bonded to 3 F", "eV": {"r²SCAN": -9.41, "RPBE": -9.26, "PBEsol": -9.17}, "initial-state_part_in_r²SCAN_eV": -6.04, "final-state_part_in_r²SCAN_eV": -3.37}], "in_r²SCAN": {"bader_charge_without_and_with_the_hole_e": [-0.85, -0.15], "species'_gain_of_bader_electrons_with_the_hole": 0.33, "correction_for_the_hole's_images_already_included_eV": -0.03}}, {"line": "F 1s", "atom": "F2", "which_is": "F, bonded to 2 Al of the surface", "atoms_like_it_with_itself": 2, "bond_lengths_ang": {"surface Al": [1.82, 1.88]}, "height_over_the_clean_face's_outermost_heavy_atom_ang": 2.0, "binding_energy_eV": {"r²SCAN": 685.6, "RPBE": 685.47, "PBEsol": 685.61}, "shifts": [{"from": "free ClF3's F bonded to Cl (the mean of 3 such atoms, at 693.16 eV in r²SCAN, which lie from 692.35 to 694.77)", "eV": {"r²SCAN": -3.49, "RPBE": -3.56, "PBEsol": -3.47}, "initial-state_part_in_r²SCAN_eV": -1.22, "final-state_part_in_r²SCAN_eV": -2.27}], "in_r²SCAN": {"bader_charge_without_and_with_the_hole_e": [-0.96, -0.17], "species'_gain_of_bader_electrons_with_the_hole": 0.24, "range_of_the_like_atoms'_initial-state_shifts_from_this_one_eV": [0.0, 0.34], "correction_for_the_hole's_images_already_included_eV": -0.02}}, {"line": "F 1s", "atom": "F3", "which_is": "F, bonded to Al of the surface", "atoms_like_it_with_itself": 1, "bond_lengths_ang": {"surface Al": [1.65]}, "height_over_the_clean_face's_outermost_heavy_atom_ang": 3.3, "binding_energy_eV": {"r²SCAN": 684.79, "RPBE": 684.71, "PBEsol": 684.78}, "shifts": [{"from": "free ClF3's F bonded to Cl (the mean of 3 such atoms, at 693.16 eV in r²SCAN, which lie from 692.35 to 694.77)", "eV": {"r²SCAN": -4.3, "RPBE": -4.32, "PBEsol": -4.29}, "initial-state_part_in_r²SCAN_eV": -3.24, "final-state_part_in_r²SCAN_eV": -1.06}], "in_r²SCAN": {"bader_charge_without_and_with_the_hole_e": [-0.85, -0.03], "species'_gain_of_bader_electrons_with_the_hole": 0.28, "correction_for_the_hole's_images_already_included_eV": -0.13}}, {"line": "Al 2p3/2", "atom": "Al4", "which_is": "surface Al bonded to 2 Al, and to 3 F and Cl of the species", "atoms_like_it_with_itself": 1, "bond_lengths_ang": {"Al": [2.8, 2.95], "species F": [1.65, 1.88, 1.89], "species Cl": [2.34]}, "height_over_the_clean_face's_outermost_heavy_atom_ang": 1.9, "binding_energy_eV": {"r²SCAN": 74.5, "RPBE": 74.42, "PBEsol": 74.33}, "shifts": [{"from": "the substrate's own line", "eV": {"r²SCAN": 1.85, "RPBE": 1.78, "PBEsol": 1.69}, "initial-state_part_in_r²SCAN_eV": 1.0, "final-state_part_in_r²SCAN_eV": 0.85}], "in_r²SCAN": {"bader_charge_without_and_with_the_hole_e": [2.17, 1.71], "correction_for_the_hole's_images_already_included_eV": -0.01}}, {"line": "Al 2p3/2", "atom": "Al5", "which_is": "surface Al bonded to 9 Al, and to F of the species", "atoms_like_it_with_itself": 1, "bond_lengths_ang": {"Al": "2.77 to 2.95", "species F": [1.82]}, "height_over_the_clean_face's_outermost_heavy_atom_ang": 0.2, "binding_energy_eV": {"r²SCAN": 73.24, "RPBE": 73.25, "PBEsol": 73.24}, "shifts": [{"from": "the substrate's own line", "eV": {"r²SCAN": 0.59, "RPBE": 0.61, "PBEsol": 0.59}, "initial-state_part_in_r²SCAN_eV": 0.48, "final-state_part_in_r²SCAN_eV": 0.11}], "in_r²SCAN": {"bader_charge_without_and_with_the_hole_e": [0.62, -0.62], "correction_for_the_hole's_images_already_included_eV": 0.0}}, {"line": "Al 2p3/2", "atom": "Al6", "which_is": "surface Al bonded to 7 Al, and to F of the species", "atoms_like_it_with_itself": 1, "bond_lengths_ang": {"Al": "2.78 to 2.95", "species F": [1.87]}, "height_over_the_clean_face's_outermost_heavy_atom_ang": 0.1, "binding_energy_eV": {"r²SCAN": 73.38, "RPBE": 73.38, "PBEsol": 73.37}, "shifts": [{"from": "the substrate's own line", "eV": {"r²SCAN": 0.73, "RPBE": 0.73, "PBEsol": 0.73}, "initial-state_part_in_r²SCAN_eV": 0.76, "final-state_part_in_r²SCAN_eV": -0.03}], "in_r²SCAN": {"bader_charge_without_and_with_the_hole_e": [0.62, -0.43], "correction_for_the_hole's_images_already_included_eV": 0.0}}, {"line": "Al 2p3/2", "atom": "Al7", "which_is": "surface Al bonded to 8 Al, and to Cl of the species", "atoms_like_it_with_itself": 1, "bond_lengths_ang": {"Al": "2.73 to 2.92", "species Cl": [2.42]}, "height_over_the_clean_face's_outermost_heavy_atom_ang": 0.1, "binding_energy_eV": {"r²SCAN": 73.05, "RPBE": 73.07, "PBEsol": 73.08}, "shifts": [{"from": "the substrate's own line", "eV": {"r²SCAN": 0.4, "RPBE": 0.43, "PBEsol": 0.44}, "initial-state_part_in_r²SCAN_eV": 0.48, "final-state_part_in_r²SCAN_eV": -0.08}], "in_r²SCAN": {"bader_charge_without_and_with_the_hole_e": [0.39, -0.84], "correction_for_the_hole's_images_already_included_eV": 0.0}}], "agreement_of_the_functionals": {"shifts_whose_sign_they_agree_on": 7, "shifts_whose_sign_they_disagree_on": 0, "their_mean_span": "0.08 eV, or 3% of the shifts' mean size"}, "clean_face's_top_atoms'_binding_energies_in_r²SCAN_eV": ["Al bonded to 9 Al, 0.0 Å deep: 72.58", "Al bonded to 12 Al, 2.3 Å deep: 72.63"], "structure": {"about": "In Å, with z along the outward normal. The atoms with lines are numbered, and the rest of the species and the slab's nearest atoms follow.", "cell_ang": [[11.281, 0.0, 0.0], [-5.641, 9.77, 0.0], [0.0, 0.0, 21.0]], "atoms": ["Cl1 0.00 0.00 0.00", "F2 0.81 2.66 -0.34", "F3 2.75 1.37 1.06", "Al4 1.98 1.19 -0.39", "Al5 0.42 3.04 -2.08", "Al6 3.15 -1.75 -2.16", "Al7 -0.97 0.47 -2.17", "F 2.73 -0.49 -0.84", "Al -3.69 0.49 -2.29", "Al 1.83 5.41 -2.30", "Al -2.34 2.96 -2.29", "Al 0.51 1.29 -4.38", "Al 1.87 -1.11 -4.54", "Al 3.29 2.80 -2.28", "Al 0.38 -2.10 -2.40", "Al -1.01 5.47 -2.26", "Al -2.40 -1.97 -2.30", "Al 4.88 0.57 -2.41", "Al -0.94 -1.12 -4.58", "Al -2.32 1.30 -4.60", "Al 6.05 -1.91 -2.27", "Al 1.84 3.71 -4.54", "Al 1.88 -4.38 -2.29", "Al -0.94 3.74 -4.58", "Al 4.68 -1.15 -4.59", "Al -2.35 6.21 -4.58"]}, "run_times": ["the ground state of a slab in VASP, in PBEsol and then RPBE and then r²SCAN (68 atoms): 417 s on 16 vCPUs (Intel Xeon).", "a core hole of a slab in VASP, in PBEsol and then RPBE and then r²SCAN, 7 runs (68 atoms): 402 to 795 s each on 16 vCPUs (AMD EPYC, Intel Xeon)."]}